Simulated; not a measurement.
{"series": "Al(N(CH3)2)(iPr-amd)* → Al(iPr-amd)* + N(CH3)2* (iPr-amd is N,N'-diisopropylacetamidinate, C8H17N2), on the clean faces of conductors", "what_changes": "the face", "about": "These values are gathered from the members' own records, and the series may have further members that aren't given here. A pair of members is compared in the methods that have both. The methods disagree on it if two put it in opposite orders, each by more than any stated margin, and it's otherwise too close to tell if one is within that margin. Signs are counted likewise. A percentage is null where the mean size is within the margin. Agreement between methods doesn't show that they're right.", "quantities": [{"quantity": "the reaction's energy, in eV", "methods_and_checks": ["Plane-wave PAW DFT. rev-vdW-DF2 made the structures and vibrations, from starts that learned potentials proposed, and r²SCAN+rVV10, optB88-vdW and RPBE are single points on those structures. optB88-vdW is close kin to rev-vdW-DF2, so their agreement shows little, and RPBE has no dispersion, so it binds large fragments too weakly. A star marks what is adsorbed. Each fragment is alone in its cell on a clean face, where a film that grows is crowded and rough. Energies are electronic, with no zero-point energy unless they say so. Against 9 binding energies of H, O and small molecules on Ru, Rh and Ir, derived from measurements, the mean absolute error was 0.33 eV (29% of the mean size) in rev-vdW-DF2, 0.49 (43%) in r²SCAN+rVV10, 0.33 (29%) in optB88-vdW and 0.29 (25%) in RPBE. In rev-vdW-DF2, all of them were too strong. RPBE's error is mostly that of NH₃ and two alkanes, which it binds too weakly or not at all. In rev-vdW-DF2, 7 differences between them of over 0.2 eV (0.61 on average) were 25% off, and 100% had the right sign. So rev-vdW-DF2 missed our pass mark (0.2 eV and 25%, with differences under 50% off and 85% right in sign). Trends between faces are barely tested. No measured case had a halogen, a precursor or a large ligand, or was on Mo or a compound. In all 26 whole reactions that were checked against tabulated enthalpies (of metal halides, carbonyls and RuO₄), all four methods put the way from the gaseous precursor to the film too far uphill, by a mean 1.6 to 1.9 eV a molecule (47% to 57% of the mean size). Their spread doesn't show this error, and how it's shared among the steps is unknown."], "members": [{"member": "CoAl(110)", "rev-vdW-DF2": 0.11, "r²SCAN+rVV10": -0.06, "optB88-vdW": 0.25, "RPBE": 0.12}, {"member": "NiAl(100)", "rev-vdW-DF2": -0.34, "r²SCAN+rVV10": -0.36, "optB88-vdW": -0.24, "RPBE": -0.14}, {"member": "NiAl(110)", "rev-vdW-DF2": 0.7, "r²SCAN+rVV10": 0.73, "optB88-vdW": 0.75, "RPBE": 0.46}, {"member": "Ni₂Al₃(10-11)", "rev-vdW-DF2": -0.09, "r²SCAN+rVV10": 0.01, "optB88-vdW": -0.01, "RPBE": -0.1}, {"member": "η₂-CuAl(001)", "rev-vdW-DF2": 0.46, "r²SCAN+rVV10": 0.75, "optB88-vdW": 0.46, "RPBE": 0.66}, {"member": "θ-CuAl₂(001)", "rev-vdW-DF2": 0.44, "r²SCAN+rVV10": 0.28, "optB88-vdW": 0.54, "RPBE": 1.04}, {"member": "θ-CuAl₂(101)", "rev-vdW-DF2": 0.43, "r²SCAN+rVV10": 0.53, "optB88-vdW": 0.53, "RPBE": 0.21}], "agreement": {"margin": 0.05, "all methods but RPBE": {"on_each_member's_sign": {"agree": 5, "disagree": 1, "too_close_to_tell": 1}, "on_each_pair's_order": {"agree": 16, "disagree": 3, "too_close_to_tell": 2}}, "all methods": {"on_each_member's_sign": {"agree": 5, "disagree": 1, "too_close_to_tell": 1}, "on_each_pair's_order": {"agree": 14, "disagree": 6, "too_close_to_tell": 1}}, "r²SCAN+rVV10 against rev-vdW-DF2": {"on_each_member's_sign": {"agree": 5, "disagree": 1, "too_close_to_tell": 1}, "on_each_pair's_order": {"agree": 16, "disagree": 1, "too_close_to_tell": 4}, "mean_difference": 0.0243, "mean_absolute_difference_as_percent_of_the_mean_size": 33.9, "mean_absolute_difference_in_changes_between_members_as_percent_of_their_mean_size": 44.4}, "optB88-vdW against rev-vdW-DF2": {"on_each_member's_sign": {"agree": 6, "disagree": 0, "too_close_to_tell": 1}, "on_each_pair's_order": {"agree": 18, "disagree": 0, "too_close_to_tell": 3}, "mean_difference": 0.0814, "mean_absolute_difference_as_percent_of_the_mean_size": 22.2, "mean_absolute_difference_in_changes_between_members_as_percent_of_their_mean_size": 11.9}, "RPBE against rev-vdW-DF2": {"on_each_member's_sign": {"agree": 7, "disagree": 0}, "on_each_pair's_order": {"agree": 15, "disagree": 2, "too_close_to_tell": 4}, "mean_difference": 0.0771, "mean_absolute_difference_as_percent_of_the_mean_size": 57.6, "mean_absolute_difference_in_changes_between_members_as_percent_of_their_mean_size": 78.5}}}, {"quantity": "the barrier, as the rise from the reactants to the highest of them, the top and the products, in eV", "methods_and_checks": ["Plane-wave PAW DFT. rev-vdW-DF2 made the structures and vibrations, from starts that learned potentials proposed, and r²SCAN+rVV10, optB88-vdW and RPBE are single points on those structures. optB88-vdW is close kin to rev-vdW-DF2, so their agreement shows little, and RPBE has no dispersion, so it binds large fragments too weakly. A star marks what is adsorbed. Each fragment is alone in its cell on a clean face, where a film that grows is crowded and rough. Energies are electronic, with no zero-point energy unless they say so. Against 15 barriers of small molecules on Ru, Rh, Ir and NiAl, derived from measurements (three are those of functionals that match molecular beams, one of them RPBE), the mean absolute error was 0.41 eV (46% of the mean size) in rev-vdW-DF2, 0.50 (55%) in r²SCAN+rVV10, 0.35 (39%) in optB88-vdW and 0.16 (18%) in RPBE. On average rev-vdW-DF2 put the 7 from the gas 0.56 eV (77%) too low, the 5 splittings on the surface 0.29 eV (31%) too low and the 3 recombinations 0.28 eV (22%) too high. In rev-vdW-DF2, 29 differences between them of over 0.2 eV (0.87 on average) were 58% off, and 86% had the right sign. So rev-vdW-DF2 missed our pass mark (0.2 eV and 25%, with differences under 50% off and 85% right in sign). RPBE met it. Trends between faces are barely tested. No measured case had a halogen, a precursor or a large ligand, or was on Mo or a silicide. In all 26 whole reactions that were checked against tabulated enthalpies (of metal halides, carbonyls and RuO₄), all four methods put the way from the gaseous precursor to the film too far uphill, by a mean 1.6 to 1.9 eV a molecule (47% to 57% of the mean size). Their spread doesn't show this error, and how it's shared among the steps is unknown."], "members": [{"member": "CoAl(110)", "rev-vdW-DF2": 0.67, "r²SCAN+rVV10": 0.6, "optB88-vdW": 0.76, "RPBE": 0.87}, {"member": "NiAl(100)", "rev-vdW-DF2": 0.85, "r²SCAN+rVV10": 0.98, "optB88-vdW": 0.91, "RPBE": 1.04}, {"member": "NiAl(110)", "note": "The saddle's mode hardly changes the reacting Al–N distance, so it's mainly another motion, such as a turn, a slide or an approach to the slab. On a rigid slab the saddle has no imaginary mode, so its lowest one is left out of the rates.", "rev-vdW-DF2": 1.02, "r²SCAN+rVV10": 1.04, "optB88-vdW": 1.05, "RPBE": 1.01}, {"member": "Ni₂Al₃(10-11)", "rev-vdW-DF2": 0.7, "r²SCAN+rVV10": 0.85, "optB88-vdW": 0.74, "RPBE": 0.77}, {"member": "η₂-CuAl(001)", "rev-vdW-DF2": 1.05, "r²SCAN+rVV10": 1.29, "optB88-vdW": 1.02, "RPBE": 0.85}, {"member": "θ-CuAl₂(001)", "r²SCAN+rVV10": 1.26, "optB88-vdW": 1.05, "RPBE": 1.04}, {"member": "θ-CuAl₂(101)", "rev-vdW-DF2": 0.79, "r²SCAN+rVV10": 0.84, "optB88-vdW": 0.78, "RPBE": 0.6}]}]}